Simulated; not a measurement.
{"defect": "a dangling bond on N, backed by two Si", "passivant": "H", "place": "4.6 Å into the amorphous Si₃N₄ from interface 2, the N face, (000-1), of GaN under Si₃N₄", "stack": "Si₃N₄ on the polar faces of GaN", "series": ["H on the dangling bonds in a stack of Si₃N₄ on the polar faces of GaN", "H, at the dangling bond that H180 leaves in a stack of Si₃N₄ on the polar faces of Al₀.₂₅Ga₀.₇₅N, and in stacks of the same bonding, by the channel's share of Al"], "model": "The clean cell has 292 atoms and is 11.5 × 11.5 Å in the plane. It repeats 12 Å of GaN and 11 Å of amorphous Si₃N₄, with no vacuum. In the plane the GaN has r²SCAN's lattice constant (a = 3.184 Å). The film is one small network of about 3.0 g/cm³, which stands in for the glass. 10% of its atoms are H, which its band edges and permittivity leave out. Interface 1 has 13 Ga–N bonds to the film. Interface 2 has seven N–Si bonds to the film, with three threefold N atoms left unbonded to it. Both faces' bonding was chosen by counting electrons, to fill every bond and to offset the crystal's polarisation. In r²SCAN the highest filled level, which lies mostly on N in the film, is 0.4 eV over the channel's valence edge. The cell has one twofold N atom, five fourfold N atoms and one fivefold Si atom. The cell is one of 48 networks that were annealed by switching bonds under a model of springs, with 21 H atoms on chosen sorts of site. The learned potential PET-MAD relaxed the lowest, and r²SCAN chose among eight for a low energy, a clean gap, a small field in the channel and a usual density. The cell was aged until 47 anneals and pushes with PET-MAD proposed nothing that r²SCAN put 0.01 eV lower. r²SCAN then relaxed its atoms and its period. A real interface has many local structures, and this is only one.", "method": "Plane-wave PAW DFT in our DFT code, with waves that fade out about a cutoff of 510 eV and end at 561, the one k-point (¼, ¼, ¼) and 0.01 eV of Gaussian smearing. The meta-GGA r²SCAN and the screened hybrid HSE06 each relaxed all the atoms, at a fixed lattice. The learned potential PET-MAD, which knows no charge, relaxed 11 starts of the bare defect and 14 with the passivant, and proposed their forms. Rough neutral single points, and then the relaxed states' orbitals, suggested which charges could be stable with the Fermi level between about 0.2 and 4.8 eV on HSE06's scale below. No charge past ±4 was tried, nor past ±2 in a cell that differs from the clean one only by an O atom or an added H. r²SCAN relaxed the likeliest forms, and any that were built by rule, with the charge +1, 0 or −1 when bare and 0 with the passivant. In each charge that the passivated one held, it also relaxed any new form among the lowest two that another learned potential found from those forms and 32 or more distortions. HSE06 relaxed the lowest of them, and further starts. Each charge's lowest state was then solved again with a free spin and a search for lower electronic states. A charge counts only if it stays at the defect, and its periodic images are removed by this study's own solution of Komsa and Pasquarello's model for layered dielectrics. The single points are only of the charges that HSE06 holds. So small a cell can't show a shallow level. A layer's band edges are calculated apart, in the same functional on a k-mesh, and lined up by the potential at its inner atoms. They are the bulk material's, and lack a thin layer's confinement, though a monolayer's are those of the lone sheet. A crystal's have r²SCAN's shift from spin–orbit coupling, which nothing else has, and a glass's lie in the tails of its bands. No energy has vibrations or temperature.", "known_errors": "Against 10 measured activation energies of H₂'s reaction with dangling bonds and of the H's loss, with zero-point terms, HSE06 was 0.35 eV off on average (16% of their size). That missed our marks, but beat predicting no change between like cases. The others' mean misses were: HISS 0.36 eV (17%), r²SCAN 0.39 eV (18%). At the Si and Ge of a channel, its barriers counted from H₂ in the gas were on average 0.33 eV too low (21%), and its energies to free an H atom 0.48 eV too high (18%). Some of the measured barriers count from H₂ dissolved in the oxide, which could move that first error by 0.1 eV (6%) either way. Those are all in Si, SiGe, SiC or SiO₂, and no other material's, passivant's or step's energy was checked. r²SCAN's anharmonic X–H stretches were on average 2.6% from 12 measured ones, some of them on free surfaces. That failed our check, as it did no better between like cases than predicting no change. Against 10 measured levels of dangling bonds at Si and SiC under SiO₂, HSE06 was 0.58 eV off on average (28% of the gap). That failed our check, as it did no better between like cases than predicting no change. On Si its +1/0 levels were on average 0.31 eV too low (28%), and its 0/−1 levels 0.13 eV too high (12%). On SiC those of a C adatom over a second-layer C, which may not be the measured centre, were 2.01 eV too high (62%). On the hollow site, which was tried afterwards, its +1/0 level was 0.43 eV too low (13%), and its 0/−1 level 0.92 eV too high (28%). Against 46 measured levels of main-group defects in bulk crystals, placed in the middle of such stacks' channels, HSE06 gave a value for 43, and was 0.13 eV off on average (7% of the gap). That missed our marks, but beat predicting no change between like cases. Against 24 measured levels of transition metals placed likewise, HSE06 was 0.18 eV off on average (13% of the gap). That passed our check. Against 9 measured levels in insulators, which are less surely assigned, HSE06 gave a value for 7, and was 0.54 eV off on average (8% of the insulator's calculated gap), mostly too low. That missed our marks, but beat predicting no change between like cases. Against 36 measured valence offsets at insulators, HSE06 was 0.73 eV off on average (36% of their size), mostly too low. That missed our marks, but beat predicting no change between like cases. HSE06's isotropic hyperfine couplings were a median of 22% from 9 measured ones. That missed our marks, but beat predicting no change between like cases. This stack's HSE06 barrier for holes from amorphous Si₃N₄ into GaN, at its (0001) face, is 0.10 eV (23%) over the median of 4 laboratories' measurements, which span 1.6 eV. This stack's HSE06 barrier for holes from GaN into amorphous Si₃N₄, at its (000-1) face, is 0.51 eV (11% of the latter layer's calculated gap) under the median of 2 laboratories' measurements. At the nitride's K centre (a dangling bond on Si with three N behind it), HSE06 had the neutral's spin on that Si, as measured, at 6 of 6 sites, and the measured negative U at 2 of 6 sites (with no value at 1). The mean of its two levels was 1.22 eV too low (27% of the gap). This is no independent check. A 4×4 k-mesh moved r²SCAN's formation energies of seven defects by up to 0.03 eV (about 1%) in a stack on Si that is 12 Å wide, and a Si vacancy's by 0.18 eV (about 5%) in one of 11 Å. The search for forms had one round unless the method says two, and it can miss a lower one, above all in a glass. After one round, a harder search put some charge over 0.1 eV lower in r²SCAN in 18 of 70 random defects, by 0.55 eV on average (19% of those formation energies) and up to 1.3. After two, a third round did so in 8 of 50 others, by 0.47 eV on average (23% of those formation energies) and up to 1.0. A state with fewer than two unpaired electrons had our DFT code's light search for lower electronic states, and its standard one lowered none of 180 such states. In 139 defects, VASP's r²SCAN levels on the same structures differed by 0.02 eV on average (0.8% of the first layer's HSE06 gap). In 73 cases drawn at random, a wider search from another seed found a passivated form over 0.1 eV lower in r²SCAN for 21, by up to 3.44 eV (74% of its binding energy). In 69 cases, VASP's r²SCAN binding energy on the same structures differed by 0.03 eV on average (0.5%).", "notes": ["The passivated site is the clean stack's own, which was built round this H.", "In each charge the search preferred forms in which the passivant stays as a cap on that atom. One with other bonds can be lower.", "At the valence edge the capped site is only metastable, as HSE06 puts it 1.88 eV over the bare defect and a separate proton. The energies given are the capped site's, and no form with the H as a proton beside the bare defect is counted.", "The lone interstitial: In HSE06's charge +1 it brings the new bonds N175–H293 and Si224–N239.", "Where a charge has rebonded, that goes into its binding and reaction energies too.", "In HSE06 the valence band of amorphous Si₃N₄ reaches into the gap of GaN, to 0.42 eV, so a level or a Fermi level under that lies in that band.", "Bare: In HSE06's charge +1 every held start rebonded, so that the defect left the site at which it was made, or spread into the glass. A level to a charge that stayed includes that rearrangement, which needn't be undone when the carrier returns.", "Bare: The defect may have further levels in its own layer's wider gap, since a charge whose orbital lies in the bands of GaN can't be kept on it here.", "Bare: A level within about 1 eV of an edge of amorphous Si₃N₄ may be that of a carrier which the glass traps by itself, beside the defect.", "With the passivant: No other charge was run, as no form had an orbital at the defect that could take one in that range. This cell can't show a shallow level.", "With the passivant: The defect may have further levels in its own layer's wider gap, since a charge whose orbital lies in the bands of GaN can't be kept on it here."], "conventions": "Edges, levels and orbitals count from each functional's own valence edge of GaN, where that layer comes nearest to the bare defect, though a lone interstitial inside that layer counts from the edge at its own place. A built-in field makes that edge vary with depth, which moves any energy that changes the charge. A binding energy is what it takes to remove the passivant, and a reaction energy is negative where passivation gives energy off. An energy at an edge or at mid-gap has the Fermi level there in GaN, and each defect in its lowest held charge. Atoms keep their numbers in the clean stack, added ones follow those, and z runs across the layers. Each near atom is at its periodic image nearest the defect, so a bond may cross the cell's edge. An IAO charge is an atom's charge in our DFT code's intrinsic atomic orbitals.", "band_edges_eV": {"HSE06": {"GaN": {"valence": 0.0, "conduction": 3.21}, "amorphous Si₃N₄": {"valence": 0.42, "conduction": 4.86}}, "HISS": {"GaN": {"valence": 0.0, "conduction": 4.06}, "amorphous Si₃N₄": {"valence": 0.33, "conduction": 5.61}}, "TASK": {"GaN": {"valence": 0.0, "conduction": 3.11}, "amorphous Si₃N₄": {"valence": 0.51, "conduction": 5.02}}, "r²SCAN": {"GaN": {"valence": 0.0, "conduction": 2.36}, "amorphous Si₃N₄": {"valence": 0.49, "conduction": 4.04}}, "G₀W₀ from HSE06, in the bulk crystal, on HSE06's scale, with no like correction to the defect's levels": {"known_error": "G₀W₀'s edges aren't shown to be better than the hybrids'. It has no vertex terms or vibrations, its gap of Si is 1.41 eV, or 26% over the 1.12 measured at room temperature, and a start from r²SCAN made seven crystals' gaps 6 to 15% narrower.", "GaN": {"valence": -0.8, "conduction": 3.11}}}, "binding_energy_eV": {"against a free H atom": {"with both in charge 0": {"HSE06": 4.75, "HISS": 4.8, "r²SCAN": 4.65}, "at the valence edge": {"HSE06": 3.93, "HISS": 3.7, "r²SCAN": 4.65}, "at mid-gap": {"HSE06": 4.47, "HISS": 4.51, "r²SCAN": 4.28}, "at the conduction edge": {"HSE06": 2.86, "HISS": 2.49, "r²SCAN": 3.1}}, "against interstitial H, as found at one place 1.8 Å into the amorphous Si₃N₄": {"at the valence edge, where HSE06 gives that the charge +1": {"HSE06": -1.88, "r²SCAN": -0.57}, "at mid-gap, where HSE06 gives that the charge +1": {"HSE06": 0.27, "r²SCAN": 0.24}, "at the conduction edge, where HSE06 gives that the charge +1": {"HSE06": 0.27, "r²SCAN": 0.24}}}, "reaction_energy_at_mid-gap_eV": {"exchanging atoms with H₂ molecules": {"HSE06": -2.2, "HISS": -2.25, "r²SCAN": -1.95}}, "effect on the gap of GaN": {"bare, it has a deep level in the gap, with a charge that has rebonded; with the passivant, it is neutral across the gap": ["HSE06", "HISS"], "bare, it has a deep level in the gap; with the passivant, it is neutral across the gap": ["r²SCAN"]}, "lowest_held_charges_as_the_Fermi_level_rises_through_that_gap": {"bare": {"HSE06": ["+1", "0", "−1"], "HISS": ["+1", "0", "−1"], "TASK": ["+1", "0", "−1"], "r²SCAN": ["0", "−1"]}, "passivated": {"HSE06": ["0"], "HISS": ["0"], "r²SCAN": ["0"]}}, "charge_transition_levels_eV": {"bare": {"+1/0": {"HSE06": 0.82, "HISS": 1.1, "TASK": 0.08}, "0/−1": {"HSE06": 1.33, "HISS": 1.74, "TASK": 0.82, "r²SCAN": 0.82}}, "passivated": "No deep level was found."}, "agreement_of_the_functionals": {"spread_of_the_binding_energy_at_mid-gap": "0.23 eV, or 5% of HSE06's binding energy", "all_give_the_reaction_with_the_elements_one_sign": true, "all_give_one_effect_on_the_gap": false}, "bare_at_mid-gap_in_HSE06": [{"charge": "−1", "net_spin_moment_mu_B": 0, "atoms": [{"atom": "N179", "bonds_angstrom": {"Si226": 1.615, "Si210": 1.625}, "bond_angles_degrees": [146.6], "iao_charge": -1.17, "iao_charge_in_the_clean_stack": -1.02}], "largest_move_of_a_host_atom_angstrom": {"within 5 Å": 0.09, "beyond": 0.05}, "localised_orbitals": [{"eV": 0.78, "spin": "both", "filling": 1.0, "share_on_the_near_atoms": 0.65, "largest_shares": {"N179": 0.31, "N279": 0.12, "N245": 0.06}}, {"eV": 0.86, "spin": "both", "filling": 1.0, "share_on_the_near_atoms": 0.84, "largest_shares": {"N179": 0.56, "N251": 0.09}}], "included_correction_for_periodic_images_eV": 0.13}], "passivated_in_HSE06": [{"charge": "0", "net_spin_moment_mu_B": 0, "atoms": [{"atom": "N179", "bonds_angstrom": {"H180": 1.015, "Si226": 1.71, "Si210": 1.732}, "bond_angles_degrees": [104.9, 113.1, 140.7], "iao_charge": -1.02, "iao_charge_in_the_clean_stack": -1.02}, {"atom": "H180", "bonds_angstrom": {"N179": 1.015}, "iao_charge": 0.32, "iao_charge_in_the_clean_stack": 0.32}], "distances_across_the_defect_angstrom": {"N179–H180": 1.01}, "largest_move_of_a_host_atom_angstrom": {"within 5 Å": 0.02, "beyond": 0.0}, "included_correction_for_periodic_images_eV": 0.0, "near_atoms_angstrom": {"N179": [0.45, 0.03, 0.22], "H180": [-0.45, -0.03, -0.22], "Si210": [0.86, 1.72, 0.16], "Si226": [1.17, -1.49, 0.53], "N257": [-0.84, 2.25, 0.45], "N277": [2.14, -1.86, -0.89], "N282": [0.22, -2.97, 0.6], "N264": [1.87, 2.04, -1.28], "N251": [1.79, -1.24, 2.24], "N280": [0.91, -0.34, -2.99], "N235": [-2.8, 0.3, 1.47], "Si189": [-2.09, 1.87, 1.54], "N270": [-2.36, -2.06, -0.72], "Si199": [1.42, 1.28, -2.72], "H178": [-2.79, -0.13, -1.83], "Si223": [-3.3, -0.9, 0.26], "N279": [1.73, 2.8, 1.18], "N177": [-3.51, 0.18, -1.17], "N258": [3.58, 0.86, 1.07]}}], "hydrogen's_vibrations_in_r²SCAN": {"charge": "0", "stretches_with_only_that_bond's_atoms_moving_per_cm": [{"bond": "N179–H180", "length_angstrom": 1.017, "with_H": {"harmonic": 3479, "anharmonic_fundamental": 3331}, "with_D": {"harmonic": 2542, "anharmonic_fundamental": 2463}}], "harmonic_modes_of_its_H_with_all_other_atoms_held_per_cm": [325, 1153, 3369], "their_zero_point_energy_eV": {"H": 0.3, "D": 0.213}}, "run_times": ["r²SCAN relaxation in our DFT code, 37 runs (291 to 293 atoms): 60 to 638 s each on 16 vCPUs (AMD EPYC, Intel Xeon).", "search of the defect's forms with the learned potential PET-MAD, 4 runs (291 to 293 atoms): 278 to 538 s each on 16 vCPUs (AMD EPYC, Intel Xeon).", "r²SCAN single point with a search for lower states in our DFT code, 8 runs (291 to 293 atoms): 124 to 381 s each on 16 vCPUs (AMD EPYC, AMD EPYC 9755, Intel Xeon).", "r²SCAN rough single points on the proposed forms in our DFT code, 8 runs (291 to 293 atoms): 74 to 229 s each on 16 vCPUs (AMD EPYC, Intel Xeon).", "HSE06 relaxation in our DFT code, 4 runs (291 to 292 atoms): 462 to 1,494 s each on 16 vCPUs (AMD EPYC, Intel Xeon 6975P-C).", "HSE06 single point with a search for lower states in our DFT code, 2 runs (292 atoms): 599 to 801 s each on 32 vCPUs (AMD EPYC).", "HSE06 relaxation in our DFT code (291 atoms): 704 s on 32 vCPUs (AMD EPYC).", "HSE06 single point with a search for lower states in our DFT code, 3 runs (291 atoms): 38 to 60 s each on one H100.", "HISS single point with a search for lower states in our DFT code, 4 runs (291 to 292 atoms): 620 to 1,602 s each on 32 vCPUs (AMD EPYC, Intel Xeon).", "TASK single point with a search for lower states in our DFT code, 4 runs (291 to 292 atoms): 135 to 1,118 s each on 16 vCPUs (AMD EPYC, Intel Xeon).", "relaxations with a learned potential, and not DFT, 7 runs (292 to 293 atoms): 8 to 12 s each on one shared H100.", "HISS single point with a search for lower states in our DFT code (292 atoms): 55 s on one H100.", "r²SCAN displacements of hydrogen in our DFT code (292 atoms): 387 s on 16 vCPUs (AMD EPYC).", "HSE06 relaxation in our DFT code, 3 runs (293 atoms): 15 to 26 s each on one H200.", "HSE06 single point with a search for lower states in our DFT code, 3 runs (293 atoms): 36 to 49 s each on one H200."]}